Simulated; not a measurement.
{"formula": "AgPb2IBr4", "space_group": "C2/m", "property": "Bader charges", "method": {"name": "r²SCAN+rVV10, with Bader's analysis of the density", "program": "our DFT code", "known_error": "In our tests on over 100 crystals, our DFT code's and VASP's mean charges of an element differed by 0.01 e in the median, and by about 0.3 e at most, in perchlorates, where our DFT code's match a calculation with all the electrons."}, "notes": ["A Bader charge is not an oxidation state: in a salt it's usually smaller, and in an alloy it also counts how the atoms share the space.", "Our own script averages the atoms' charges, and gives any maximum of the density on a bond between two like atoms of a non-metal or metalloid to those atoms.", "The values leave out spin–orbit coupling.", "The remaining notes are on the crystal's structure and ground state.", "r²SCAN+rVV10 puts Cu's and Ag's filled d levels too high, so such a compound's gap is typically 1 to 2 eV too narrow, and can close.", "With spin–orbit coupling a gap in r²SCAN+rVV10 is usually too narrow, so it needn't be nearer the real one than the gap without."], "caution": "The crystal's structure or ground state is in some doubt; see the notes after the results.", "structure": {"cell": {"a": 13.337, "b": 4.263, "c": 9.236, "beta": 113.01}, "sites": [["Ag", "2a", 0, 0, 0], ["Pb", "4i", 0.1883, 0, 0.728], ["I", "2d", 0, 0.5, 0.5], ["Br", "4i", 0.1663, 0, 0.309], ["Br", "4i", 0.3745, 0, 0.0575]], "relaxed_in": "r²SCAN+rVV10", "starting_structure": "a calculated one from the Alexandria database"}, "values": {"mean_charges_e": {"Ag": 0.53, "Pb": 1.17, "I": -0.54, "Br": -0.58}, "mean_basin_volumes_Å3": {"Ag": 20.2, "Pb": 24.7, "I": 42.0, "Br": 32.5}}, "ground_state": {"method": "r²SCAN+rVV10", "program": "our DFT code", "energy_above_hull_meV_per_atom": 29, "magnetic_order": "none"}, "notes_on_the_results": {"notes": ["The remaining notes are on the crystal's structure and ground state.", "The crystal's relaxation moved far from the starting structure."]}, "run_times": {"this_property": ["Our DFT code, r²SCAN+rVV10 single point with Bader charges (8 atoms, 180 k-points): 13 s on 4 vCPUs (AMD EPYC)."]}}